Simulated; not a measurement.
{"formula": "Sc4PSe3", "space_group": "I4/mmm", "property": "Bader charges", "method": {"name": "r²SCAN, with Bader's analysis of the density", "program": "our DFT code", "known_error": "In our tests on over 100 crystals, our DFT code's and VASP's mean charges of an element differed by 0.01 e in the median, and by about 0.3 e at most, in perchlorates, where our DFT code's match a calculation with all the electrons."}, "notes": ["Sites are numbered by element in the order of the structure's list, and are given only where an element's atoms differ by 0.05 e or more.", "A Bader charge is not an oxidation state: in a salt it's usually smaller, and in an alloy it also counts how the atoms share the space.", "Our own script averages the atoms' charges, and gives any maximum of the density on a bond between two like atoms of a non-metal or metalloid to those atoms.", "Electrons between the atoms, as in an electride, count as an atom's unless the density has a maximum there."], "structure": {"cell": {"a": 5.412, "c": 10.917}, "sites": [["Sc", "4c", 0, 0.5, 0], ["Sc", "4e", 0, 0, 0.2321], ["P", "2a", 0, 0, 0], ["Se", "2b", 0, 0, 0.5], ["Se", "4d", 0, 0.5, 0.25]], "relaxed_in": "r²SCAN", "starting_structure": "a calculated one from the Alexandria database"}, "values": {"mean_charges_e": {"Sc": 1.62, "P": -1.98, "Se": -1.5}, "charges_of_unlike_sites_e": {"Se1": -1.46, "Se2": -1.52}, "mean_basin_volumes_Å3": {"Sc": 11.2, "P": 28.6, "Se": 28.8}}, "ground_state": {"method": "r²SCAN", "program": "our DFT code", "energy_above_hull_meV_per_atom": 23, "magnetic_order": "none"}, "notes_on_the_results": {"notes": ["The remaining notes are on the crystal's structure and ground state.", "Another structure of this formula, one from OQMD in space group Cmmm, lies 16 meV per atom below the crystal."]}, "run_times": {"this_property": ["Our DFT code, r²SCAN single point with Bader charges (8 atoms, 600 k-points): 23 s on 4 vCPUs (Intel Xeon)."]}}